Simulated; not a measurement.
{"formula": "MgZrO3", "space_group": "R-3", "property": "spin–orbit splittings at the band edges", "method": {"name": "r²SCAN with spin–orbit coupling", "program": "dft", "known_error": "In our tests on 11 semiconductors with no atom heavier than tellurium, r²SCAN's split-off energies were typically 5% under the measured ones (in Carrier and Wei, arXiv:cond-mat/0403409), while its gaps are usually too narrow, and its spin splittings have had only one test against measurement (Sakano et al., arXiv:1205.3005)."}, "notes": ["The bands, and so the gap, were made self-consistent with spin–orbit coupling, with no atom moved.", "The crystal has an inversion, which with time reversal keeps every level twofold, so no band's spins are split.", "Coordinates of k are in the reciprocal axes of the conventional cell.", "The remaining notes are on the crystal's structure and ground state.", "The gap in r²SCAN is typically 20 to 30% too narrow, by our tests."], "caution": "The crystal's structure or ground state is in some doubt; see the notes after the results.", "values": {"r²SCAN_gap_without_the_coupling_eV": 5.1, "r²SCAN_gap_with_the_coupling_eV": 5.1, "valence_top_at": "near k = (0.34, −0.22, 0.8)", "conduction_bottom_at": "near k = (0.24, 0.32, 0.5)", "valence_spin_splitting_meV": 0, "valence_spin_splitting_coefficient_α_eV_Å": 0, "conduction_spin_splitting_meV": 0, "conduction_spin_splitting_coefficient_α_eV_Å": 0}, "structure": {"cell": {"a": 5.335, "c": 14.124}, "sites": [["Mg", "6c", 0, 0, 0.1456], ["Zr", "6c", 0, 0, 0.3588], ["O", "18f", 0.0034, 0.3013, 0.251]], "relaxed_in": "r²SCAN", "starting_structure": "a calculated one from the Alexandria database"}, "ground_state": {"method": "r²SCAN", "program": "dft", "energy_above_hull_meV_per_atom": 70, "magnetic_order": "none"}, "notes_on_the_results": {"notes": ["Without the coupling, neither edge is a threefold level that lies clear of the other bands, so no split-off energy is given.", "The remaining notes are on the crystal's structure and ground state.", "Another structure of this formula, one from Alexandria in space group R3c, lies 23 meV per atom below the crystal."]}, "run_times": {"this_property": ["r²SCAN+SOC single point with band energies (10 atoms, 98 k-points, with a search for the band edges over many further k-points): 9 s on 16 vCPUs (AMD EPYC)."]}}